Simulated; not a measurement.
{"formula": "CaTaNbO6", "space_group": "P-31c", "property": "refractive index and optical absorption", "method": {"name": "r²SCAN by independent particles, moved to HSE06's gap, without excitons, local fields, phonons or spin–orbit coupling", "program": "dft", "known_error": "In our tests on 54 crystals with direct gaps over 1.2 eV, it missed the refractive index measured below the gap by 3% on average, while Abbe numbers were about a quarter too high, and absorption near the edge was often only half the measured."}, "notes": ["The onsets share the error of HSE06's gap. In our tests on 35 oxides of early transition metals to which it gave over 4 eV, HSE06's gap was always wider than the measured one, mostly an edge of absorption, by 1.0 eV on average.", "The remaining notes are on the crystal's structure and ground state.", "In a wide-gap oxide of Ti, V, Nb, Ta, Mo or W, the gap in r²SCAN is typically 0 to 15% below the measured edge of absorption, by our tests."], "structure": {"cell": {"a": 5.276, "c": 9.912}, "sites": [["Ca", "2b", 0, 0, 0], ["Ta", "2c", "1/3", "2/3", 0.25], ["Nb", "2d", "2/3", "1/3", 0.25], ["O", "12i", 0.0004, 0.3699, 0.1415]], "relaxed_in": "r²SCAN", "starting_structure": "a calculated one from the Alexandria database"}, "values": {"refractive_index_at_long_wavelengths": 2.03, "electronic_permittivity": 4.12, "refractive_index_at_589_nm": 2.08, "refractive_index_at_589_nm_by_polarisation": {"across c": 2.13, "along c": 1.96}, "birefringence_at_long_wavelengths": 0.155, "birefringence_at_589_nm": 0.169, "abbe_number": 31, "onset_of_direct_absorption_at_1_per_μm_eV": 5.45, "onset_above_band_gap_eV": 0.05, "onset_of_direct_absorption_at_10_per_μm_eV": 5.58, "direct_absorption_at_589_nm_per_μm": 0, "efficiency_of_an_ideal_solar_cell_0.5_μm_thick_by_direct_absorption_percent": 0.0}, "ground_state": {"method": "r²SCAN", "program": "dft", "energy_above_hull_meV_per_atom": 47, "magnetic_order": "none"}, "notes_on_the_results": {"notes": ["Every transition is moved up by 1.09 eV, which makes the least direct gap 5.41 eV, as in HSE06. That is also its band gap, to within 0.02 eV.", "The transition across r²SCAN's least direct gap, at M, is weak: its Kane energy 2|p|²/m is 0.18 eV, as a mean over polarisations (0.15 across c and 0.25 along c). The first transition at that point whose mean Kane energy is 1 eV or more lies 0.39 eV higher.", "The polarisations' onsets lie close together: their spread, from where one reaches 1 per μm to where all do, is 0.06 eV.", "Up to 12 eV, the mean ε₂, smoothed, has peaks of 6.5 at 6.4 eV, 5.5 at 7.3 eV, 5.2 at 9.6 eV and 4.9 at 10.8 eV."]}, "run_times": {"this_property": ["HSE06 single point with band energies (18 atoms, 32 k-points, bands at 1 k-point): 22 s on 16 vCPUs (AMD EPYC).", "r²SCAN single point with independent-particle optics, 2 runs (18 atoms, 75 k-points): 21 s (1 k-point for the optics, 61 empty bands) and 4.5 min (83 empty bands) on 4 vCPUs (AMD EPYC).", "Together these used 25 vCPU-minutes."]}}